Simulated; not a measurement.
{"formula": "K3Tl(SeO3)2", "space_group": "P-3", "property": "spin–orbit splittings at the band edges", "method": {"name": "r²SCAN with spin–orbit coupling", "program": "dft", "known_error": "In our tests on 11 semiconductors with no atom heavier than tellurium, r²SCAN's split-off energies were typically 5% under the measured ones (in Carrier and Wei, arXiv:cond-mat/0403409), while its gaps are usually too narrow, and its spin splittings have had only one test against measurement (Sakano et al., arXiv:1205.3005)."}, "notes": ["The bands, and so the gap, were made self-consistent with spin–orbit coupling, with no atom moved.", "The crystal has an inversion, which with time reversal keeps every level twofold, so no band's spins are split.", "The remaining notes are on the crystal's structure and ground state.", "The gap in r²SCAN is typically 20 to 30% too narrow, by our tests.", "With spin–orbit coupling a gap in r²SCAN is usually too narrow, so it needn't be nearer the real one than the gap without."], "values": {"r²SCAN_gap_without_the_coupling_eV": 3.63, "r²SCAN_gap_with_the_coupling_eV": 3.14, "valence_top_at": "Γ", "conduction_bottom_at": "A", "valence_spin_splitting_meV": 0, "valence_spin_splitting_coefficient_α_eV_Å": 0, "conduction_spin_splitting_meV": 0, "conduction_spin_splitting_coefficient_α_eV_Å": 0}, "structure": {"cell": {"a": 6.2, "c": 6.997}, "sites": [["K", "1a", 0, 0, 0], ["K", "2d", "1/3", "2/3", 0.3663], ["Tl", "1b", 0, 0, 0.5], ["Se", "2d", "1/3", "2/3", 0.8471], ["O", "6g", 0.1207, 0.3943, 0.7427]], "relaxed_in": "r²SCAN", "starting_structure": "a calculated one, made by putting other elements into a structure from the Materials Project or the Crystallography Open Database and relaxing it with the learned potential PET-OMat"}, "ground_state": {"method": "r²SCAN", "program": "dft", "energy_above_hull_meV_per_atom": 19, "magnetic_order": "none"}, "notes_on_the_results": {"notes": ["Without the coupling, the conduction edge at A has three levels within 607 meV. With it, the second pair of levels there lies 673 meV higher than the first, and the third 1.14 eV higher. The closest fit to one threefold level has a split-off energy of 792 meV. That doesn't count as a value, since levels so far apart may be unrelated, and fit by chance.", "Without the coupling, the valence edge isn't a threefold level that lies clear of the other bands, so it gets no split-off energy."]}, "run_times": {"this_property": ["r²SCAN+SOC single point with band energies (12 atoms, 4×4×4 k-mesh, with a search for the band edges over many further k-points): 12 s on 16 vCPUs (Intel Xeon)."]}}